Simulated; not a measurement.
{"fragment": "Mo(NH2)Br", "formula": "MoH2NBr", "face": "β-Mo₂N(001)", "about": "Part of a network of reactions for the thermal atomic layer deposition of Mo2N on itself. The slab was cut from the crystal at rev-vdW-DF2's lattice (a = 4.244, c = 7.987 Å), and is 10.3 Å thick, with its lowest 67% of atoms held and Mo and N outermost. In rev-vdW-DF2 it had the lowest surface energy of 12 endings with the film's own formula, of 8 low-index faces that aren't polar, each in its smallest cell. In rev-vdW-DF2's tests of this slab with Cl, CO and an adatom, a finer k-mesh than the energies' moved an energy of adsorption by up to 0.03 eV (1.3%), a wider cell (where the site was the same) by 0.01 eV (0.4%), and more held layers by 0.01 eV (0.6%), where the percentages are of those energies' mean size. In rev-vdW-DF2 3.5% of the bulk crystal's phonon modes are imaginary, down to 125i cm⁻¹, so it may distort, though this slab didn't. By that functional's static energies this ending would take up more N wherever the film is stable, so a lone fragment here binds to a face that would probably be partly covered. Vibrations are taken on a rigid slab, so by the reduced mass the stretch of a bond to one of its N, other than H's, can be a quarter or more too low. The film is taken to be this form of the crystal, though it may grow in another, or be amorphous.", "method": "Plane-wave PAW DFT. rev-vdW-DF2 made the structures and vibrations, from starts that learned potentials proposed, and r²SCAN+rVV10, optB88-vdW and RPBE are single points on those structures. optB88-vdW is close kin to rev-vdW-DF2, so their agreement shows little, and RPBE has no dispersion, so it binds large fragments too weakly. A star marks what is adsorbed. Each fragment is alone in its cell on a clean face, where a film that grows is crowded and rough. Energies are electronic, with no zero-point energy unless they say so. The slab is Mo72N36, with its lowest 72 atoms held, in a cell of 1.08 nm² by 25 Å, with a dipole correction. Its k-mesh is 2×2 shifted for structures and 3×3 shifted for energies, which are extrapolated from a Gaussian smearing of 0.2 eV. Each energy had a search for lower electronic states. rev-vdW-DF2's also tested for a magnet, and the other methods have spin only where it found one. Free molecules and solids were relaxed in rev-vdW-DF2 too, in cells and meshes of their own, and each method has one cutoff for them and the slab. Atoms count as bonded within 1.22 times the sum of their covalent radii plus 0.1 Å, and hollows of different stacking aren't told apart. Wavenumbers are with the slab held still, so by the reduced mass the stretch of a bond to one of its atoms is too low, by up to about half where that atom is much the lighter.", "search": "The learned potential PET-MAD relaxed 112 starts, which were made by docking it at random sites. It then tried 64 changes to the lowest. Another learned potential relaxed 144 more starts. DFT relaxed 3 of the proposed structures.", "known_errors": ["Against 9 binding energies of H, O and small molecules on Ru, Rh and Ir, derived from measurements, the mean absolute error was 0.33 eV (29% of the mean size) in rev-vdW-DF2, 0.49 (43%) in r²SCAN+rVV10, 0.33 (29%) in optB88-vdW and 0.29 (25%) in RPBE. In rev-vdW-DF2, all of them were too strong. RPBE's error is mostly that of NH₃ and two alkanes, which it binds too weakly or not at all. In rev-vdW-DF2, 7 differences between them of over 0.2 eV (0.61 on average) were 25% off, and 100% had the right sign. So rev-vdW-DF2 missed our pass mark (0.2 eV and 25%, with differences under 50% off and 85% right in sign). Trends between faces are barely tested. No measured case had a halogen, a precursor or a large ligand, or was on Mo or a compound.", "In all 26 whole reactions that were checked against tabulated enthalpies (of metal halides, carbonyls and RuO₄), all four methods put the way from the gaseous precursor to the film too far uphill, by a mean 1.6 to 1.9 eV a molecule (47% to 57% of the mean size). Their spread doesn't show this error, and how it's shared among the steps is unknown.", "A random 75 early fragments were searched again, about three times as hard and from another seed. In rev-vdW-DF2 that found a state over 0.1 eV lower (3% of a mean formation energy) in 6 of them, by at most 0.8 eV. The larger ones among them had had about 50 to 65 starts on PET-MAD, where later ones have 112."], "first_starts_that_became_something_else_on_PET-MAD": {"Mo(NH2)* + Br*": 2, "MoBr* + NH2*": 1}, "formation_energy_eV": {"reaction": "Mo(solid) + HBr(g) + NH3(g) → Mo(NH2)Br* + H2(g)", "rev-vdW-DF2": -2.2, "r²SCAN+rVV10": -2.38, "optB88-vdW": -2.41, "RPBE": -1.22, "range": "1.19 eV, 58% of their mean size (0.21 eV without RPBE)", "signs": "agree"}, "in_rev-vdW-DF2": {"bonded": "Mo to 4 Mo; Br to 1 Mo; N to 1 Mo", "bonds_to_the_slab_Å": {"Mo1–Mo(s)": [2.28, 2.82, 2.84, 3.04], "Br2–Mo(s)": [2.67], "N3–Mo(s)": [2.16]}, "own_bonds_Å": {"Mo1–Br2": 2.55, "Mo1–N3": 2.08, "N3–H4": 1.03, "N3–H5": 1.03}, "bader_charge_e": -0.48, "bader_charges_e": {"Mo1": 0.55, "Br2": -0.54, "N3": -1.2, "H4": 0.35, "H5": 0.36}, "work_function_eV": {"clean": 4.15, "with_it": 3.88}, "d_band_centre_of_the_bonded_atoms_when_clean_eV": -0.3, "largest_move_of_a_slab_atom_Å": 0.35, "wavenumbers_cm-1": "57 80 114 127 185 198 236 386 522 604 687 705 1474 3312 3404", "poses_and_their_eV_above_it_on_the_structures_mesh": [["Mo to 4 Mo; Br to 1 Mo; N to 1 Mo", 0.0], ["Mo to 4 Mo; Br to 1 Mo; N to 1 Mo", 0.08]], "structure_Å": "Mo1 0.00 0.00 1.63; Br2 -1.83 1.59 2.41; N3 1.27 -1.62 1.94; H4 2.22 -1.43 2.27; H5 0.89 -2.42 2.47; Mo(s) -1.68 -1.69 -0.26; Mo(s) 1.10 1.08 -0.04; Mo(s) -1.81 1.15 -0.23; Mo(s) 1.16 -1.81 -0.21"}, "doubts": ["Some of these results are doubtful; see the notes after them."], "notes_on_the_results": {"doubts": ["It had the program's warning on its electronic state: density in vacuum."]}, "run_times": ["a search for a fragment's poses with the learned potential PET-MAD (113 atoms): 658 s on 16 vCPUs (AMD EPYC).", "relaxations with a learned potential, and not DFT (113 atoms): 15 s on one shared H100.", "rev-vdW-DF2 relaxation of a slab, 4 runs (108 to 113 atoms): 56 to 532 s each on 16 vCPUs (AMD EPYC, Intel Xeon).", "rev-vdW-DF2 single point on a slab, with a search for lower electronic states, 3 runs (108 to 113 atoms): 35 to 473 s each on 16 vCPUs (AMD EPYC, Intel Xeon).", "r²SCAN+rVV10 single point on a slab, with a search for lower electronic states, 2 runs (108 to 113 atoms): 324 to 332 s each on 16 vCPUs (AMD EPYC, Intel Xeon).", "optB88-vdW single point on a slab, with a search for lower electronic states, 2 runs (108 to 113 atoms): 247 to 432 s each on 16 vCPUs (Intel Xeon).", "RPBE single point on a slab, with a search for lower electronic states, 2 runs (108 to 113 atoms): 69 to 180 s each on 16 vCPUs (AMD EPYC, Intel Xeon).", "rev-vdW-DF2 force constants of an adsorbate by finite differences in the DFT code (113 atoms): 2,972 s on 16 vCPUs (Intel Xeon)."]}